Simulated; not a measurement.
{"formula": "FrAlH4", "space_group": "I4_1/amd", "property": "relaxed structure and formation energy", "method": {"name": "r²SCAN", "program": "dft", "known_error": "On compounds other than oxides and halides in our tests, it missed measured formation enthalpies by 0.06 eV per atom and volumes by 1.6% on average."}, "notes": ["A learned potential took the relaxation's first steps, and DFT finished it. No distortion of lower symmetry was looked for, except any that an order of spins or orbitals brings, so the crystal may be unstable against one.", "The values with spin–orbit coupling rest on a further run, with no atom moved. All the others leave it out.", "The hull is built from a list of measured and predicted phases of these elements, in the same method. Most of those were relaxed by a learned potential and then loosely by DFT, which in a few left the potential's cell as it was.", "The formation energy leaves out zero-point energy, which matters with so much hydrogen.", "The formation energy is relative to bcc Fr (a calculated form, as the solid has never been made), fcc Al and H₂ molecules.", "Nearly all the compounds of Fr from which the hull is built are copies of like elements' compounds, so a missing competing phase is likelier than usual.", "Francium has no stable isotope, so this crystal is radioactive.", "The gap in r²SCAN is typically 20 to 30% too narrow, by our tests."], "structure": {"origin_choice": 2, "cell": {"a": 5.73, "c": 14.672}, "sites": [["Fr", "4a", 0, 0.75, 0.125], ["Al", "4b", 0, 0.25, 0.375], ["H", "16h", 0, 0.0151, 0.3127]], "relaxed_in": "r²SCAN", "before_relaxation": {"source": "a guess, made by putting other elements into another crystal's structure, with its cell estimated from like compounds, by learned potentials and a fit to DFT's volumes", "space_group": "I4_1/amd", "origin_choice": 2, "cell": {"a": 5.674, "c": 14.371}, "sites": [["Fr", "4a", 0, 0.75, 0.125], ["Al", "4b", 0, 0.25, 0.375], ["H", "16h", 0, 0.0108, 0.3112]]}}, "values": {"formation_energy_eV_per_atom": -0.271, "energy_above_hull_meV_per_atom": 0, "band_gap_eV": 4.81, "gap_is_direct": false, "least_direct_gap_eV": 4.95, "density_g_per_cm3": 3.5, "volume_Å3_per_atom": 20.07, "magnetic_order": "none", "formation_energy_with_spin_orbit_eV_per_atom": -0.271, "band_gap_with_spin_orbit_eV": 4.81, "least_direct_gap_with_spin_orbit_eV": 4.94, "dimensions_of_bonding": 3, "is_polar": false, "nearest_neighbours_Å": {"Al–H": 1.63, "Fr–H": 3.15}, "neighbours": {"Fr": "12 H (4 at 3.15 and 8 at 3.37 Å)", "Al": "4 H at 1.63 Å [AlH₄ tetrahedron]", "H": "1 Al at 1.63 Å and 3 Fr (1 at 3.15 and 2 at 3.37 Å)"}, "lowest_mixture_of_other_formulas": [{"formula": "Fr3Al2H9", "space_group": "P6_3/mmc", "share_of_atoms": 0.778, "formation_energy_eV_per_atom": -0.3, "structure_is_by_analogy": true}, {"formula": "AlH3", "space_group": "R-3c", "share_of_atoms": 0.222, "formation_energy_eV_per_atom": -0.068, "structure_is_from": "the Materials Project"}], "energy_above_that_mixture_meV_per_atom": -22}, "notes_on_the_results": {"notes": ["Another structure of this formula, one built by analogy with a form of KAlH₄, in space group Pnma, is level with the crystal, and its volume is about 4% larger.", "The relaxed crystal is itself among the listed phases, one built by analogy with a form of NaAlH₄.", "No moments survive from a start with parallel spins.", "The band gap is indirect, from a point near k = (0.23, 0.23, 0) to Γ. The least direct gap lies at Γ. Here k is in the reciprocal axes of the conventional cell."]}, "run_times": {"relaxation_and_ground_state": ["The learned potential PET-MAD, first guess at the structure, which DFT may not use (12 atoms): 20 s on 4 vCPUs (AMD EPYC).", "r²SCAN single point, 3 runs (12 atoms): from 8 s (200 k-points) to 15 s (32 k-points, spin-polarised) on 4 vCPUs (Intel Xeon), summing to 33 s.", "r²SCAN relaxation, 2 runs (12 atoms): 9 s (36 k-points, 2 steps) and 46 s (32 k-points, 6 steps) on 4 vCPUs (Intel Xeon).", "r²SCAN single point with band energies, 2 runs (12 atoms, 36 k-points): 11 s (bands at 10 k-points) and 12 s (bands at 39 k-points) on 4 vCPUs (Intel Xeon).", "r²SCAN+SOC single point with band energies (12 atoms, 32 k-points, bands at 10 k-points): 13 s on 16 vCPUs (Intel Xeon).", "Together these used 12 vCPU-minutes."]}}